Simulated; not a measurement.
{"formula": "CdFeCl4", "space_group": "I-4", "property": "effective masses", "method": {"name": "r²SCAN+U+rVV10 without spin–orbit coupling or phonons, as the bare bands' conductivity masses, averaged over each edge's carriers at 300 K", "program": "The DFT code and BoltzTraP2 26.3.1"}, "notes": ["A carrier's mass is the harmonic mean over directions.", "The distance to the next band is the least at one k-point, among the states within 0.1 eV of the edge.", "The masses are averaged over magnetic domains.", "The moments are held in their order, which a real crystal may have lost at 300 K. Another order, even of nearly the same energy, can halve or double a heavy mass.", "These masses can depend strongly on the U, and with the same U two codes differed by a quarter in one of our tests. Real carriers in such a crystal may hop as small polarons, which are left out.", "The remaining notes are on the crystal's structure and ground state.", "In our tests on five chlorides and bromides, the gap in r²SCAN with a U was up to 1.5 eV too narrow.", "r²SCAN+U+rVV10 can choose the wrong magnetic order, or give one to a crystal that really has none."], "caution": "Some of these results are doubtful; see the notes after them.", "values": {"electron_mass_mₑ": 1.4, "electron_masses_by_direction_mₑ": {"in the ab plane": 1.7, "along c": 1.0}, "electron_density_of_states_mass_mₑ": 1.1, "effective_density_of_conduction_states_at_300_K_per_cm3": 2.8e+19, "distance_to_the_next_conduction_band_of_its_spin_eV": 0.38, "hole_mass_mₑ": 12, "hole_masses_by_direction_mₑ": {"in the ab plane": 8.9, "along c": 33}, "hole_density_of_states_mass_mₑ": 13, "effective_density_of_valence_states_at_300_K_per_cm3": 1.2e+21, "distance_to_the_next_valence_band_of_its_spin_eV": 0.94}, "structure": {"cell": {"a": 5.308, "c": 11.422}, "sites": [["Cd", "2a", 0, 0, 0], ["Fe", "2c", 0, 0.5, 0.25], ["Cl", "8g", 0.2318, 0.2364, 0.3713]], "relaxed_in": "r²SCAN+U+rVV10 (U = 2.5 eV on Fe)", "starting_structure": "a calculated one from the Alexandria database"}, "ground_state": {"method": "r²SCAN+U+rVV10", "program": "dft", "energy_above_hull_meV_per_atom": 110, "magnetic_order": "antiferromagnetic"}, "notes_on_the_results": {"notes": ["The magnetic cell is twice as large as the crystal's primitive cell. That folds the bands, so the next band can be the same one, brought from another wavevector."], "on_the_method": {"known_error": "We have no test on magnets or on bands as narrow as its holes', whose masses depend strongly on the functional and the U, and whose real carriers often hop as small polarons."}}, "run_times": {"this_property": ["r²SCAN+U+rVV10 single point with band energies, 6 runs (12 atoms, 128 k-points, spin-polarised): from 35 s (bands at 1 k-point) to 2.0 min (bands at 320 k-points) on 16 vCPUs (Intel Xeon), summing to 8.2 min.", "BoltzTraP2, band interpolation and Boltzmann transport (12 atoms, 6 bands, 456 irreducible k-points): 7 s on 4 vCPUs (AMD EPYC).", "Together these used 2.2 vCPU-hours."]}}